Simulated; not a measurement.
{"formula": "TaOF3", "space_group": "P4_2/mnm", "property": "orbital make-up of the electronic states", "method": {"name": "r²SCAN+rVV10, with Löwdin's projections of the states", "program": "our DFT code", "known_error": "In our tests on 61 crystals, our DFT code and VASP agreed within 0.05 eV on a centre and 1 point on a share nine times in ten, but another choice of orbitals often changes a share by 10 to 60% of itself, and typically moves a centre by 0.1 eV, or by 0.3 for an early metal's d and 0.7 for a metal's p."}, "notes": ["Our DFT code projects the states on free atoms' orbitals, made orthogonal by Löwdin's method, and our own script averages over energy, so counts and shares are approximate.", "A shell's centre is the mean energy of the middle 80% of its filled states, over all its element's atoms, and its marks are the means around their 10% and 90% points. Its count includes its share of the bonds, so a formally empty shell has one too.", "What a shell has below the lowest energy that is counted, as in the 2s bands of N, O and F, is left out, so its count can be short.", "Energies are from the valence-band top, and states are counted down to −12 eV. A shell may have gaps between its marks, so its centre is a mean and needn't be a level. Weight in a distant band can pull a mark far out, and the centre too.", "The shares of the highest filled and the lowest empty state are means over any states that are degenerate with them. Those within 0.3 eV can differ, since a flatter band nearby can outweigh that state.", "The rest of the states lies in shells that aren't named, such as most elements' outer s, or in no orbital, as between the atoms. Most metals' empty p shells aren't projected on, so their neighbours' counts and shares take in part of that weight.", "These states are calculated without spin–orbit coupling, which would split Ta 5d.", "The remaining notes are on the crystal's structure and ground state.", "In a wide-gap oxide of Ti, V, Nb, Ta, Mo or W, the gap in r²SCAN+rVV10 is typically 0 to 15% below the measured edge of absorption, by our tests."], "caution": "The crystal's structure or ground state is in some doubt; see the notes after the results.", "structure": {"cell": {"a": 8.335, "c": 3.795}, "sites": [["Ta", "4f", 0.1456, 0.1456, 0], ["O", "4g", 0.374, 0.626, 0], ["F", "4g", 0.1035, 0.8965, 0], ["F", "8i", 0.1242, 0.3653, 0]], "relaxed_in": "r²SCAN+rVV10", "starting_structure": "a calculated one from the Open Quantum Materials Database"}, "values": {"filled_shells": {"Ta 5d": {"electrons_per_atom": 2.1, "centre_eV": -3.82, "lower_mark_eV": -5.1, "upper_mark_eV": -1.4}, "O 2p": {"electrons_per_atom": 4.9, "centre_eV": -1.31, "lower_mark_eV": -4.4, "upper_mark_eV": -0.2}, "F 2p": {"electrons_per_atom": 5.5, "centre_eV": -3.13, "lower_mark_eV": -4.9, "upper_mark_eV": -1.8}}, "shares_within_0.3_eV_of_the_valence_band_top_percent": {"O 2p": 88, "F 2p": 7, "Ta 5d": 2, "the rest": 2}, "shares_within_0.3_eV_of_the_conduction_band_bottom_percent": {"Ta 5d": 86, "F 2p": 11, "O 2p": 2, "the rest": 1}, "shares_of_the_highest_filled_state_percent": {"O 2p": 92, "F 2p": 5, "Ta 5d": 1, "the rest": 2}, "shares_of_the_lowest_empty_state_percent": {"Ta 5d": 88, "F 2p": 11, "the rest": 1}}, "ground_state": {"method": "r²SCAN+rVV10", "program": "our DFT code", "energy_above_hull_meV_per_atom": 72, "magnetic_order": "none"}, "notes_on_the_results": {"notes": ["The remaining notes are on the crystal's structure and ground state.", "The crystal lies 72 meV per atom above another structure of this formula, one from OQMD in space group Cmcm."]}, "run_times": {"this_property": ["Our DFT code, r²SCAN+rVV10 single point with density of states (20 atoms, 63 k-points, 735-point k-mesh for the density of states): 13 s on 16 vCPUs (AMD EPYC)."]}}